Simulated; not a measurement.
{"formula": "Y3Ru2", "space_group": "P6_3/m", "property": "optical response and colour of a metal", "method": {"name": "r²SCAN", "program": "dft", "known_error": "In our tests on 21 metals, its reflectance near 633 nm missed the measured one by 4 percentage points in the median, but by 19 to 28 in copper, TiN and AuAl₂, and in an earlier test by 38 in VN."}, "notes": ["The spectrum is that of independent particles, without local fields or spin–orbit coupling. The free electrons' damping isn't calculated, but taken as 0.1 eV. The transitions between bands are smeared by 0.1 eV, and their lifetimes, which would smooth peaks and dips, are left out.", "A reflectance is a flat surface's at normal incidence, and the colour is that of its mirror reflection in daylight. They and ε are means over polarisations. The film is free-standing and has that mean ε, and the sunlight is AM1.5G. The sphere is far smaller than the wavelength, and a value for a range is a mean over photon energy. The dip is the lowest clear local minimum from 390 to 750 nm, and its place is only rough.", "The lowest plasmon is taken as the first energy at which ε₁ rises through zero with an ε₂ under 2, or under 5 if that zero is sharp. The strongest peak of energy loss can lie far higher. Over 8 eV ε₁ often grazes zero, so the plasmon can be many eV wide, and another zero could have counted. Its energy hasn't been tested against measurement."], "structure": {"cell": {"a": 7.7, "c": 4.62}, "sites": [["Y", "6h", 0.3838, 0.0818, 0.25], ["Ru", "2b", 0, 0, 0], ["Ru", "2c", "1/3", "2/3", 0.25]], "relaxed_in": "r²SCAN", "starting_structure": "a calculated one from the Alexandria database"}, "values": {"unscreened_plasma_energy_of_free_electrons_eV": 2.52, "least_unscreened_plasma_energy_over_polarisations_eV": 1.42, "polarisation_of_plasmon_and_onset": "along c", "lowest_plasmon_eV": 11.63, "interband_onset_eV": null, "reflectance_percent": {"450 nm": 57, "550 nm": 54, "633 nm": 57, "650 nm": 57}, "permittivity_at_633_nm": {"ε1": 0.08, "ε2": 23}, "dip_in_reflectance": {"wavelength_nm": 530, "reflectance_percent": 54}, "interband_ε2": {"0.5 eV": 57, "0.75 eV": 59, "1 eV": 36, "1.25 eV": 27, "1.5 eV": 28, "2 eV": 22, "3 eV": 19, "5 eV": 5.9}, "colour_CIELAB": {"L*": 79, "a*": 2, "b*": -2, "C*": 3}, "sunlight_absorbed_by_an_opaque_piece_percent": 42, "daylight_through_a_10_nm_film_percent": 21, "width_of_hyperbolic_range_eV": 0.0, "absorption_of_a_small_sphere_in_water_um2_per_um3": {"400 to 700 nm": 12, "700 to 1350 nm": 4.4}, "mean_interband_ε2_from_800_to_2500_nm": 41}, "ground_state": {"method": "r²SCAN", "program": "dft", "energy_above_hull_meV_per_atom": 79, "magnetic_order": "none"}, "notes_on_the_results": {"notes": ["The free electrons' plasma energy is 2.52 eV (1.4 across c and 3.9 along c). The plasmon is given for light polarised along c, where the crystal conducts best. With the transitions between bands, the lowest plasmon lies at 11.63 eV, where that polarisation's ε₁ rises through zero and ε₂, with the free electrons' part, is 0.97.", "For light polarised along c, the ε₂ of the transitions between bands is already over 1 at 0.3 eV, the lowest energy that is looked at, so no onset is given. A clear window, in which it stays under 1 just above the plasmon, is looked for only where the plasmon lies under 5 eV.", "At 633 nm, by axis, ε is 4.7 + 23i across c and −9.2 + 23i along c. Depending on the polarisation, it reflects 53% across c and 64% along c, a contrast of 11 points.", "The absorption of a small sphere of it in water has no strong, clear peak between 0.5 and 5 eV, but rises to 89 μm² per μm³ by 5 eV. The sphere's plasmon needs ε₁ near −3.5 and a small ε₂.", "From 0.3 eV, the lowest energy that is looked at, to 2.74 eV, ε₁ is negative for one polarisation and positive for another. But to count as hyperbolic it has to be larger in size than ε₂ in both, and no such range is 0.05 eV wide. Within that stretch it comes nearest at 0.38 eV, where ε is 26 + 51i across c and −65 + 129i along c.", "The remaining notes are on the crystal's structure and ground state.", "The crystal lies 79 meV per atom above another structure of this formula, one built by analogy with a form of Ru₂Al₃, in space group I4/mmm."]}, "run_times": {"this_property": ["r²SCAN single point with independent-particle optics (10 atoms, 360 k-points, 183 bands, k·p interpolation between the k-points): 3.3 min on 4 vCPUs (Intel Xeon)."]}}